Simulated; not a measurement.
{"property": "binding energies and charge levels of a defect pair", "host": "monoclinic HfO₂", "formula": "HfO2", "space_group": "P2_1/c", "defect": "Ba on a site of Hf next to a vacancy of O", "symbol": "Ba_Hf–v_O", "method": "The defects' values and the gaps are calculated by DFT, and not measured. The main ones are the hybrid HSE06's, with PBE0's and r²SCAN's beside them where those were obtained. The program is the DFT code, a plane-wave PAW code, at 420 eV, with one mean-value k-point in each supercell. In every functional the cell is held at r²SCAN's lattice, and the host's sites and the distances between them are r²SCAN's. At each charge r²SCAN relaxed many starts in the small cell (sites, bonds made or broken, spins and random moves), and the best of those in the main cell. HSE06 then relaxed the best few at the charges that might be stable, with further starts where a carrier might settle on one atom. PBE0, whose gap is wider, relaxed HSE06's lowest states again. Charged cells have Kumagai and Oba's correction (Phys. Rev. B 89, 195205), by our own code, with the static permittivity. Band edges are the perfect crystal's in the same functional, a hybrid's from a coarse mesh plus r²SCAN's change to a fine one, and they aren't shifted to the measured gap. As a check of the size, r²SCAN's lowest structures were relaxed again in the large cell. There is no spin–orbit coupling, dispersion term or vibrational energy. Each run's spin is collinear and fixed. Open shells with no net spin were tried only on dangling bonds in a covalent crystal, or where some moments had turned over by themselves. Holes on separate anions were mostly tried only with parallel spins, so their net spin is undecided.", "known_error": "Against 60 measured levels of pairs, most of them in Si and none a deep one in an oxide, this method's HSE06 missed by 0.09 eV on average and by at most 0.42, so close levels or spins may be in the wrong order, and 14 of the 60 came out metastable or at or beyond a band's edge. Against 18 measured binding energies HSE06 missed by 0.21 eV on average and by at most 0.74, nearly always binding too strongly. Other functionals' values weren't checked against measurements. Levels in wide-gap oxides and nitrides are probably less sure, since they move with the share of exact exchange. The large cell moved about 95% of r²SCAN's levels and bindings by 0.09 eV or less, though it tends to move a layered host's further. Searching 61 defects again, with three times the random moves, found a lower state in HSE06 for 5 of them, by 0.2 to 0.5 eV, and at 7 of 183 stable charges.", "definitions": "The two parts are nearest neighbours of their kinds of site, and an interstitial lies beside its partner or on an atom beside it. A binding energy is the separate parts' energy less the pair's, so it's positive where they attract. At a fixed charge the parts share it in the cheapest way that their counted states allow, which may leave a hole (h⁺) or an electron (e⁻) to the crystal. At a given Fermi level each has its own stable charge, and electrons come and go at that level. A neutral defect is the lowest of its neutral state and its charged ones with their carriers given to the crystal, at the band's edge or self-trapped. Each charge has the lowest sites, shape and spin that were found for it, so a level may join states on unlike sites. Levels are thermodynamic. Stable charges, structures and unlabelled values are HSE06's. A level at or just beyond an edge is of a localised state, and may lie inside the real gap, above all where HSE06's is too narrow. Another functional's values are for the same charges, from its own valence band, and may lie outside its own gap. They're left out where no such state was obtained in it, or its lowest isn't counted. A state isn't counted if a carrier has over 30% of its weight spread on the far half of the atoms, so shallow, hydrogen-like levels are missing, and such a donor or acceptor shows as charged across the gap. Nor is one in which the host breaks down at an extreme charge, by joining its anions with more holes than the parts bring or by further atoms leaving their sites, though most that have a milder charge's shape do count, as do most pairs with v_O at +2. Such states weren't searched in full. A state's energy is its cell's less the perfect cell's, with its electrons exchanged at the valence band's top and no reservoir for its atoms. Its nearest atoms are in Å from its middle. An atom's moment is the spin in its share of the cell, which can be a neighbour's dangling bond's. A small v is a vacancy.", "notes_with_values_in_HSE06_unless_they_name_another_method": ["Some of these results are doubtful; see the notes after them."], "band_gap_eV": {"HSE06": 5.69, "PBE0": 6.45, "r2SCAN": 4.59}, "binding_energies": {"at_fixed_charge": [{"reaction": "Ba_Hf(0) + v_O(+2) → Ba_Hf–v_O(+2)", "binding_eV": {"HSE06": 1.68, "r2SCAN": 1.78}}, {"reaction": "Ba_Hf(-2) + v_O(+2) → Ba_Hf–v_O(0)", "binding_eV": {"HSE06": 2.94, "PBE0": 2.96, "r2SCAN": 3.03, "r2SCAN_in_the_large_cell": 3.05}}, {"reaction": "Ba_Hf(-2) + v_O(+1) → Ba_Hf–v_O(-1)", "binding_eV": {"HSE06": 1.9, "PBE0": 1.91, "r2SCAN": 1.98, "r2SCAN_in_the_large_cell": 2.0}}, {"reaction": "Ba_Hf(-2) + v_O(0) → Ba_Hf–v_O(-2)", "binding_eV": {"HSE06": 0.77, "PBE0": 0.77, "r2SCAN": 0.85, "r2SCAN_in_the_large_cell": 0.87}}, {"reaction": "Ba_Hf(-2) + v_O(-1) → Ba_Hf–v_O(-3)", "binding_eV": {"HSE06": 0.51, "PBE0": 0.5, "r2SCAN": 0.61, "r2SCAN_in_the_large_cell": 0.58}}], "by_fermi_level_in_HSE06": [{"fermi_level": "the host's own trapped hole's", "reaction": "Ba_Hf(+1) + v_O(+2) + e⁻ → Ba_Hf–v_O(+2)", "doubt": "Undecided, since in HSE06 it would move by -0.7 eV with the rearranged states that aren't counted.", "binding_eV": {"HSE06": 1.07}}, {"fermi_level": "mid-gap", "reaction": "Ba_Hf(-2) + v_O(+2) → Ba_Hf–v_O(0)", "binding_eV": {"HSE06": 2.94}}, {"fermi_level": "the conduction band's bottom", "reaction": "Ba_Hf(-2) + v_O(-2) → Ba_Hf–v_O(-3) + e⁻", "binding_eV": {"HSE06": 0.46}}], "between_neutral_defects_in_HSE06": {"binding_eV": {"HSE06": 7.45}, "with_their_carriers_in_the_crystal": []}, "further_apart_in_r2SCAN": {"charge": 0, "about": "Some pairings beyond nearest neighbours, on the nearest pair's kinds of site, each relaxed once at its spin, with no search. A negative energy means that it's bound more strongly.", "pairings": [{"sites_apart_Å": 3.57, "energy_above_the_nearest_pair_eV": {"r2SCAN": 1.9}}, {"sites_apart_Å": 3.73, "energy_above_the_nearest_pair_eV": {"r2SCAN": 2.51}}, {"sites_apart_Å": 3.92, "energy_above_the_nearest_pair_eV": {"r2SCAN": 2.08}}, {"sites_apart_Å": 4.28, "energy_above_the_nearest_pair_eV": {"r2SCAN": 2.38}}, {"sites_apart_Å": 4.52, "energy_above_the_nearest_pair_eV": {"r2SCAN": 2.32}}, {"sites_apart_Å": 4.77, "energy_above_the_nearest_pair_eV": {"r2SCAN": 2.11}}, {"sites_apart_Å": 4.87, "energy_above_the_nearest_pair_eV": {"r2SCAN": 2.48}}, {"sites_apart_Å": 4.98, "energy_above_the_nearest_pair_eV": {"r2SCAN": 2.31}}]}}, "stable_charges_in_HSE06": [2, 0, -1, -2, -3], "charge_transition_levels": [{"transition": "(+2/0)", "above_valence_band_eV": {"HSE06": 0.94, "r2SCAN": 0.16}, "below_conduction_band_in_HSE06_eV": 4.75}, {"transition": "(0/-1)", "above_valence_band_eV": {"HSE06": 4.67, "PBE0": 5.06, "r2SCAN": 3.9, "r2SCAN_in_the_large_cell": 3.89}, "below_conduction_band_in_HSE06_eV": 1.02}, {"transition": "(-1/-2)", "above_valence_band_eV": {"HSE06": 5.15, "PBE0": 5.54, "r2SCAN": 4.43, "r2SCAN_in_the_large_cell": 4.43}, "below_conduction_band_in_HSE06_eV": 0.53}, {"transition": "(-2/-3)", "above_valence_band_eV": {"HSE06": 5.58, "PBE0": 5.99, "r2SCAN": 4.72, "r2SCAN_in_the_large_cell": 4.76}, "below_conduction_band_in_HSE06_eV": 0.1}], "levels_of_metastable_charges_between": [{"transition": "(+2/+1)", "above_valence_band_eV": {"HSE06": 1.2, "r2SCAN": 0.23}, "below_conduction_band_in_HSE06_eV": 4.48}, {"transition": "(+1/0)", "above_valence_band_eV": {"HSE06": 0.68, "PBE0": 1.06, "r2SCAN": 0.1, "r2SCAN_in_the_large_cell": 0.12}, "below_conduction_band_in_HSE06_eV": 5.01}], "levels_at_or_just_beyond_an_edge_in_HSE06": [{"transition": "(-3/-4)", "above_valence_band_eV": {"HSE06": 5.89, "r2SCAN": 5.06}, "below_conduction_band_in_HSE06_eV": -0.2}], "parts_alone": {"Ba_Hf": {"stable_charges_in_HSE06": [1, 0, -2], "charge_transition_levels": [{"transition": "(+1/0)", "above_valence_band_eV": {"HSE06": 0.71, "r2SCAN": 0.14}, "below_conduction_band_in_HSE06_eV": 4.97}, {"transition": "(0/-2)", "above_valence_band_eV": {"HSE06": 1.57, "PBE0": 1.95, "r2SCAN": 0.79, "r2SCAN_in_the_large_cell": 0.81}, "below_conduction_band_in_HSE06_eV": 4.12}], "levels_of_metastable_charges_between": [{"transition": "(0/-1)", "above_valence_band_eV": {"HSE06": 1.62, "PBE0": 2.01, "r2SCAN": 0.71, "r2SCAN_in_the_large_cell": 0.7}, "below_conduction_band_in_HSE06_eV": 4.06}, {"transition": "(-1/-2)", "above_valence_band_eV": {"HSE06": 1.51, "PBE0": 1.89, "r2SCAN": 0.88, "r2SCAN_in_the_large_cell": 0.92}, "below_conduction_band_in_HSE06_eV": 4.18}]}, "v_O": {"stable_charges_in_HSE06": [2, 1, 0, -1, -2], "charge_transition_levels": [{"transition": "(+2/+1)", "above_valence_band_eV": {"HSE06": 3.63, "PBE0": 4.01, "r2SCAN": 2.85, "r2SCAN_in_the_large_cell": 2.85}, "below_conduction_band_in_HSE06_eV": 2.05}, {"transition": "(+1/0)", "above_valence_band_eV": {"HSE06": 4.02, "PBE0": 4.4, "r2SCAN": 3.3, "r2SCAN_in_the_large_cell": 3.3}, "below_conduction_band_in_HSE06_eV": 1.67}, {"transition": "(0/-1)", "above_valence_band_eV": {"HSE06": 5.32, "PBE0": 5.72, "r2SCAN": 4.47, "r2SCAN_in_the_large_cell": 4.47}, "below_conduction_band_in_HSE06_eV": 0.37}, {"transition": "(-1/-2)", "above_valence_band_eV": {"HSE06": 5.64, "PBE0": 6.05, "r2SCAN": 4.76, "r2SCAN_in_the_large_cell": 4.76}, "below_conduction_band_in_HSE06_eV": 0.05}]}}, "states": [{"method": "HSE06", "charge": 2, "stable_for_fermi_levels_eV": [0.0, 0.94], "net_spin_μB": 0, "structure": "One O lies between the sites, with 1 O at 1.45 Å, 1 Hf at 2.09 Å and 1 Ba at 2.70 Å. One Ba lies 0.53 Å from a 7-fold site of Hf, with 8 O at 2.40 to 3.34 Å. A 3-fold site of O is empty, 1.28 Å from the O and 1.86 Å from the Ba. A 3-fold site of O is empty, 3.61 Å from the O and 1.62 Å from the Ba. The two empty sites are 2.83 Å apart. Those two atoms are 2.70 Å apart.", "energy_eV": {"HSE06": 10338.469}, "of_which_Kumagai_Oba_correction_eV": 0.226, "nearest_atoms": ["O 0.00 1.79 0.24", "Ba -0.64 -0.83 -0.04", "O 0.41 3.18 0.35", "Hf 2.01 1.89 -0.32", "O 2.53 -2.22 1.17", "Hf 1.89 -3.49 -0.41", "Hf -0.74 1.59 -2.61", "O -1.93 -2.30 -1.43", "Hf 1.40 -1.05 2.54", "O -2.16 0.46 -1.61", "O 0.91 -2.44 -1.95", "O 1.06 2.49 -2.12", "O -0.30 -0.11 2.32", "O -2.27 -2.34 1.33", "O 0.45 -0.01 -3.09", "O 0.01 -4.23 -0.48", "O -1.78 3.07 -1.34", "O 0.20 -2.67 2.94", "O -2.20 2.99 1.32", "O -2.72 0.48 1.18", "O 2.35 0.39 1.12", "O 0.17 2.58 3.04", "O 2.80 0.33 -1.47", "Hf -1.54 1.44 2.72"], "next_state_found": {"method": "HSE06", "higher_by_eV": {"HSE06": 0.72}, "net_spin_μB": 2, "structure": "One Ba lies 0.52 Å from a 7-fold site of Hf, with 7 O at 2.37 to 2.95 Å. A 3-fold site of O is empty, 1.55 Å from the Ba. Its largest moments, in μB, are 0.67 on O, 0.48 on O, 0.47 on O and 0.26 on O."}}, {"method": "HSE06", "charge": 1, "stable_for_fermi_levels_eV": null, "net_spin_μB": 1, "structure": "One Ba lies 0.56 Å from a 7-fold site of Hf, with 8 O at 2.38 to 3.35 Å. A 3-fold site of O is empty, 1.55 Å from the Ba. Its largest moments, in μB, are 0.70 on O and 0.22 on O.", "energy_eV": {"HSE06": 10339.671}, "of_which_Kumagai_Oba_correction_eV": 0.021}, {"method": "HSE06", "charge": 0, "stable_for_fermi_levels_eV": [0.94, 4.67], "net_spin_μB": 0, "structure": "One Ba lies 0.62 Å from a 7-fold site of Hf, with 8 O at 2.34 to 3.28 Å. A 3-fold site of O is empty, 1.48 Å from the Ba.", "energy_eV": {"HSE06": 10340.347}, "of_which_Kumagai_Oba_correction_eV": 0, "nearest_atoms": ["Ba -0.61 0.36 -0.19", "O 2.54 -0.80 0.96", "Hf 1.92 -2.08 -0.63", "O 0.06 2.53 -0.80", "O -1.95 -0.94 -1.67", "Hf 1.42 0.40 2.32", "O 0.94 -1.06 -2.19", "O -0.28 1.36 2.10", "O -2.32 -0.99 1.15", "O 0.03 -2.81 -0.68", "O 0.21 -1.24 2.71", "O -2.27 1.80 -1.82", "O -2.72 1.87 1.00", "O 2.35 1.83 0.92"]}, {"method": "HSE06", "charge": -1, "stable_for_fermi_levels_eV": [4.67, 5.15], "net_spin_μB": 1, "structure": "One Ba lies 0.50 Å from a 7-fold site of Hf, with 7 O at 2.36 to 3.04 Å. A 3-fold site of O is empty, 1.60 Å from the Ba. Its largest moments, in μB, are 0.29 on Hf, 0.21 on Hf, 0.16 on Ba and 0.10 on O.", "energy_eV": {"HSE06": 10345.014}, "of_which_Kumagai_Oba_correction_eV": 0.156, "nearest_atoms": ["Ba -0.67 0.39 -0.20", "Hf 1.95 -1.98 -0.50", "Hf 1.49 0.29 2.23", "O 0.11 2.53 -0.80", "O -1.92 -0.99 -1.70", "O 2.95 -0.89 1.11", "O -0.20 1.32 2.09", "O 1.01 -1.12 -2.23", "O -2.30 -1.03 1.17", "O -2.25 1.80 -1.84", "O 0.09 -2.86 -0.69", "O 0.27 -1.30 2.73", "O -2.69 1.85 1.00", "O 2.47 1.80 0.91"], "next_state_found": {"method": "HSE06", "higher_by_eV": {"HSE06": 0.22}, "net_spin_μB": 1, "structure": "One Ba lies 0.40 Å from a 7-fold site of Hf, with 8 O at 2.33 to 3.34 Å. A 3-fold site of O is empty, 1.75 Å from the Ba. Its largest moments, in μB, are 0.33 on Hf, 0.22 on Hf and 0.15 on Ba."}}, {"method": "HSE06", "charge": -2, "stable_for_fermi_levels_eV": [5.15, 5.58], "net_spin_μB": 0, "structure": "One Ba lies 0.44 Å from a 7-fold site of Hf, with 7 O at 2.36 to 3.11 Å. A 3-fold site of O is empty, 1.67 Å from the Ba.", "energy_eV": {"HSE06": 10350.167}, "of_which_Kumagai_Oba_correction_eV": 0.492, "nearest_atoms": ["Ba -0.70 0.40 -0.20", "Hf 1.92 -1.88 -0.41", "Hf 1.50 0.21 2.16", "O 0.14 2.53 -0.80", "O -1.91 -1.01 -1.71", "O -0.18 1.31 2.08", "O -2.29 -1.05 1.18", "O 1.05 -1.15 -2.24", "O 3.13 -0.92 1.17", "O -2.24 1.81 -1.86", "O 0.10 -2.87 -0.69", "O -2.68 1.85 1.01", "O 0.29 -1.32 2.77", "O 2.54 1.84 0.92"], "next_state_found": {"method": "HSE06", "higher_by_eV": {"HSE06": 0.2}, "net_spin_μB": 0, "structure": "One Ba lies 0.34 Å from a 7-fold site of Hf, with 7 O at 2.33 to 3.30 Å. A 3-fold site of O is empty, 1.82 Å from the Ba."}}, {"method": "HSE06", "charge": -3, "stable_for_fermi_levels_eV": [5.58, 5.69], "net_spin_μB": 1, "structure": "One Ba lies 0.48 Å from a 7-fold site of Hf, with 7 O at 2.37 to 3.09 Å. A 3-fold site of O is empty, 1.64 Å from the Ba. Its largest moments, in μB, are 0.39 on Hf.", "energy_eV": {"HSE06": 10355.752}, "of_which_Kumagai_Oba_correction_eV": 0.953, "nearest_atoms": ["Ba 0.69 0.40 0.21", "Hf -1.90 -1.80 0.38", "Hf -1.48 0.19 -2.14", "O -0.11 2.55 0.79", "O 1.93 -1.00 1.70", "O 0.18 1.32 -2.07", "O 2.30 -1.04 -1.20", "O -1.03 -1.17 2.25", "O 2.25 1.81 1.85", "O -0.06 -2.87 0.69", "O -3.19 -0.89 -1.20", "O 2.70 1.85 -1.02", "O -0.22 -1.27 -2.85"]}, {"method": "HSE06", "charge": -4, "stable_for_fermi_levels_eV": null, "net_spin_μB": 0, "structure": "One Ba lies 0.51 Å from a 7-fold site of Hf, with 7 O at 2.37 to 3.04 Å. A 3-fold site of O is empty, 1.63 Å from the Ba.", "energy_eV": {"HSE06": 10361.638}, "of_which_Kumagai_Oba_correction_eV": 1.58}, {"method": "HSE06", "charge": -5, "stable_for_fermi_levels_eV": null, "net_spin_μB": 1, "structure": "One Ba lies 0.38 Å from a 7-fold site of Hf, with 7 O at 2.38 to 3.17 Å. A 4-fold site of O is empty, 1.80 Å from the Ba. Its largest moments, in μB, are 0.29 on Hf.", "energy_eV": {"HSE06": 10368.683}, "of_which_Kumagai_Oba_correction_eV": 2.459}], "search": {"charges_tried": [-6, -5, -4, -3, -2, -1, 0, 1, 2], "r2SCAN_relaxations_in_the_small_cell": 526, "r2SCAN_relaxations_in_the_main_cell": 41, "HSE06_relaxations": 26}, "host_crystal": {"lattice": "relaxed in r²SCAN", "primitive_cell_Å": ["5.1140 0.0000 -0.0063", "0.0000 5.1815 0.0000", "-0.8642 0.0000 5.2243"], "atoms_Å": ["Hf 0.8923 0.2168 1.5230", "Hf 3.3574 4.9648 3.6950", "Hf 3.7896 2.8075 1.0828", "Hf 0.4602 2.3740 4.1351", "O -0.1845 3.8465 2.7241", "O 4.4343 1.3350 2.4938", "O 4.0022 1.2557 5.1060", "O 0.2476 3.9258 0.1120", "O 1.6318 0.8613 3.4243", "O 2.6180 4.3202 1.7937", "O 2.1859 3.4521 4.4058", "O 2.0639 1.7294 0.8121"], "static_permittivity_in_r2SCAN_xx_yy_zz": [19.8, 18.3, 15.0], "supercells": {"small": {"atoms": 96, "nearest_image_Å": 10.6}, "main": {"atoms": 144, "nearest_image_Å": 12.4, "matrix": [[-1, 2, -1], [1, 2, 1], [2, -1, -1]], "k_point": [0.23, -0.23, -0.208]}, "large": {"atoms": 288, "nearest_image_Å": 15.9}}}, "notes_on_the_results": {"notes_with_values_in_HSE06_unless_they_name_another_method": ["Ba_Hf–v_O(+2) has more of the host's atoms off their sites than at 0, so its further carriers may be held by the rearranged host as much as by the defect.", "Ba_Hf–v_O(+2) wasn't searched in full, and its shape wasn't carried to further charges.", "Ba_Hf(+1) has more of the host's atoms off their sites than at -2, so its further carriers may be held by the rearranged host as much as by the defect.", "Ba_Hf(+1) wasn't searched in full, and its shape wasn't carried to further charges or to pairs, so a pair's binding against it may be too weak.", "Ba_Hf(0) has more of the host's atoms off their sites than at -2, so its further carriers may be held by the rearranged host as much as by the defect.", "Ba_Hf(+2) has a state in which atoms of the host have joined or left their sites to take the further holes, which isn't counted. It would lie under the less positive charges for a Fermi level below 0.75 eV.", "v_O(-2) has another spin within 0.1 eV, so its spin is undecided.", "In HSE06 the host traps a hole by itself, 0.10 eV from the band's edge, so a further one that a defect holds no more than 0.05 eV deeper isn't counted."]}, "run_times": ["search of many r²SCAN relaxations, four at a time, in the small cell, 14 runs (95 to 96 atoms): 2,038 to 4,845 s each on 16 vCPUs (AMD EPYC).", "r²SCAN relaxation, in the main cell, 50 runs: 65 to 680 s each on 8 vCPUs (AMD EPYC, Intel Xeon).", "HSE06 band edges, in the primitive cell (12 atoms): 17 s on 32 vCPUs (AMD EPYC).", "r²SCAN band edges, in the primitive cell, 2 runs (12 atoms): 8 to 42 s each on 32 vCPUs (AMD EPYC).", "HSE06 relaxation, in the main cell, 27 runs: 7 to 45 s each on one H100.", "r²SCAN relaxation, in the large cell: 94 s on 32 vCPUs (AMD EPYC).", "r²SCAN relaxation, in the large cell, 6 runs: 7 to 16 s each on one H100.", "PBE0 relaxation, in the main cell, 7 runs: 6 to 12 s each on one H100.", "PBE0 band edges, in the primitive cell (12 atoms): 15 s on 32 vCPUs (AMD EPYC)."]}